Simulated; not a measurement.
{"formula": "Zr2Pt2Ag", "space_group": "P4/mbm", "property": "plasma frequency and Fermi velocity", "method": {"name": "r²SCAN", "program": "The DFT code and BoltzTraP2 26.3.1", "known_error": "In our tests on 28 metals, its plasma frequencies missed the measured ones by 13% in the median and were mostly too high, most of all in the magnets Fe and FeSn, at 1.7 and 2.6 times the measured."}, "notes": ["BoltzTraP2 interpolated the bands from 714 irreducible k-points. The sums over the Fermi surface are at 300 K, without spin–orbit coupling. The plasma frequency is Drude's, unscreened. All electrons are taken to have one mean free path λ, which isn't calculated. Correlations that make electrons heavier are left out."], "values": {"plasma_frequency_eV": 4.06, "rms_fermi_velocity_1e5_m_per_s": 4.1, "resistivity_times_mean_free_path_1e-16_ohm_m2": 13.3, "lowest_plasma_frequency_eV": 3.88, "highest_plasma_frequency_eV": 4.41, "resistivity_times_mean_free_path_along_best_axis_1e-16_ohm_m2": 12.6, "resistivity_times_mean_free_path_along_worst_axis_1e-16_ohm_m2": 13.7}, "structure": {"cell": {"a": 7.58, "c": 3.314}, "sites": [["Zr", "4g", 0.1673, 0.6673, 0], ["Pt", "4h", 0.3677, 0.8677, 0.5], ["Ag", "2b", 0, 0, 0.5]], "relaxed_in": "r²SCAN", "starting_structure": "a calculated one from the Open Quantum Materials Database"}, "ground_state": {"method": "r²SCAN", "program": "dft", "energy_above_hull_meV_per_atom": 93, "magnetic_order": "none"}, "notes_on_the_results": {"notes": ["The plasma frequency is 3.88 eV in the ab plane and 4.41 along c, with a root mean square of 4.06. On their own k-mesh, these sums have 0.72 states per eV and atom at the Fermi level.", "The resistivity times λ is 13.7 × 10⁻¹⁶ Ω m² in the ab plane and 12.6 along c, with a harmonic mean of 13.3."]}, "run_times": {"this_property": ["r²SCAN single point with band energies (10 atoms, 224 k-points, bands at 54 k-points): 39 s on 4 vCPUs (Intel Xeon).", "r²SCAN single point with band energies, 6 runs (10 atoms, 224 k-points): from 8 s (bands at 120 k-points) to 30 s (bands at 320 k-points) on 16 vCPUs, summing to 1.8 min.", "BoltzTraP2, band interpolation and Boltzmann transport, 4 runs (10 atoms, 8 bands): from 5 s (54 irreducible k-points) to 13 s (714 irreducible k-points) on 4 vCPUs (AMD EPYC), summing to 34 s.", "Together these used 33 vCPU-minutes."]}}